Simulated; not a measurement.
{"formula": "Na2SnO3", "space_group": "C2/m", "property": "refractive index and optical absorption", "method": {"name": "r²SCAN by independent particles, moved to HSE06's gap, without excitons, local fields, phonons or spin–orbit coupling", "program": "dft", "known_error": "In our tests on 54 crystals with direct gaps over 1.2 eV, it missed the refractive index measured below the gap by 3% on average, while Abbe numbers were about a quarter too high, and absorption near the edge was often only half the measured."}, "notes": ["Coordinates of k are in the reciprocal axes of the conventional cell.", "The remaining notes are on the crystal's structure and ground state.", "The gap in r²SCAN is typically 20 to 30% too narrow, by our tests."], "structure": {"cell": {"a": 5.537, "b": 9.574, "c": 5.751, "beta": 109.08}, "sites": [["Na", "2a", 0, 0, 0], ["Na", "2d", 0, 0.5, 0.5], ["Na", "4g", 0, 0.3421, 0], ["Sn", "4h", 0, 0.1674, 0.5], ["O", "4i", 0.2038, 0, 0.7129], ["O", "8j", 0.2432, 0.1842, 0.2877]], "relaxed_in": "r²SCAN", "starting_structure": "a calculated one from the Materials Project"}, "values": {"refractive_index_at_long_wavelengths": 1.77, "electronic_permittivity": 3.12, "refractive_index_at_589_nm": 1.8, "refractive_index_at_589_nm_by_polarisation": {"perpendicular to the ab plane": 1.76, "along b": 1.81, "along a": 1.81}, "birefringence_at_long_wavelengths": 0.044, "birefringence_at_589_nm": 0.048, "abbe_number": 35, "onset_of_direct_absorption_at_1_per_μm_eV": 4.56, "onset_above_band_gap_eV": 0.17, "onset_of_direct_absorption_at_10_per_μm_eV": 5.03, "direct_absorption_at_589_nm_per_μm": 0, "efficiency_of_an_ideal_solar_cell_0.5_μm_thick_by_direct_absorption_percent": 0.0}, "ground_state": {"method": "r²SCAN", "program": "dft", "energy_above_hull_meV_per_atom": 0, "magnetic_order": "none"}, "notes_on_the_results": {"notes": ["Every transition is moved up by 0.96 eV, which makes the least direct gap 4.50 eV, as in HSE06. The band gap in HSE06 is 4.39 eV, and without phonons nothing is absorbed between the two.", "The transition across r²SCAN's least direct gap, at a point near k = (0.03, 0, −0.01), is weak: its Kane energy 2|p|²/m is 0.88 eV, as a mean over polarisations. That is summed over the 2 transitions within about 0.03 eV of the lowest. The first transition at that point whose mean Kane energy is 1 eV or more lies 0.08 eV higher.", "Some polarisation reaches 1 per μm at 4.51 eV, and at 4.62 eV all of them do, a spread of 0.11 eV. The first polarisation lies at 49° from c and the last at 29° from a, 89° apart.", "Up to 11 eV, the mean ε₂, smoothed by 0.1 eV, has peaks of 1.7 at 6.9 eV, 4.0 at 9.3 eV and 3.9 at 9.9 eV.", "The onsets share the error of HSE06's gap. In our tests on crystals other than halides to which it gave 4 to 6 eV, HSE06 missed 14 measured band gaps by 0.4 eV on average, nearly always too narrow, and 28 edges of absorption by as much, either way."]}, "run_times": {"this_property": ["HSE06 single point with band energies (12 atoms, 36 k-points, bands at 8 k-points): 15 s on 16 vCPUs (Intel Xeon).", "r²SCAN single point with independent-particle optics (12 atoms, 5×5×5 k-mesh, 84 bands, k·p interpolation between the k-points): 54 s on 4 vCPUs (Intel Xeon).", "r²SCAN single point with independent-particle optics (12 atoms, 5×5×5 k-mesh, 1 k-point for the optics, 21 empty bands): 22 s on 4 vCPUs (Intel Xeon).", "Together these used 9.1 vCPU-minutes."]}}